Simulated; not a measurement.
{"formula": "TlFe2AuBr8", "space_group": "P-1", "property": "relaxed structure and formation energy", "method": {"name": "r²SCAN+U+rVV10 (U = 2.5 eV on Fe)", "program": "our DFT code", "known_error": "On oxides and halides with a U in our tests, it missed measured formation enthalpies by 0.03 eV per atom and volumes by 2% on average. Its competing phases and elements may have used any of our builds. Put on one zero, their energies agreed within 0.13 meV per atom in nine of ten, but about one magnetic run in fifty ended in another state."}, "notes": ["A learned potential took the relaxation's first steps, and DFT finished it. No distortion of lower symmetry was looked for, except any that an order of spins or orbitals brings, so the crystal may be unstable against one.", "The values with spin–orbit coupling rest on a further run, with no atom moved and the spins started along c. All the others leave it out. In our tests on six compounds, our DFT code and VASP differed by 0.01 eV per atom on average in the coupling's effect on the formation energy.", "The hull is built from a list of measured and predicted phases of these elements, in the same method. Most of those were relaxed by a learned potential and then loosely by DFT, which in a few left the potential's cell as it was.", "The energies of the metals with a U, and of O₂, F₂ and Cl₂, each have a shift that is fitted to measured formation enthalpies.", "A label such as Br1 counts that element's sites, in the structure's order.", "Our list of phases has no other structure of this formula, so none was compared.", "In our tests on five chlorides and bromides, the gap in r²SCAN with a U was up to 1.5 eV too narrow.", "r²SCAN+U+rVV10 can choose the wrong magnetic order, or give one to a crystal that really has none."], "values": {"formation_energy_eV_per_atom": -0.567, "energy_above_hull_meV_per_atom": 93, "band_gap_eV": 1.79, "gap_is_direct": false, "least_direct_gap_eV": 1.81, "density_g_per_cm3": 4.95, "volume_Å3_per_atom": 32.19, "magnetic_order": "antiferromagnetic", "kind_of_order_is_decided_in_this_method": true, "net_moment_μB_per_formula_unit": 0.0, "formation_energy_with_spin_orbit_eV_per_atom": -0.543, "band_gap_with_spin_orbit_eV": 1.73, "dimensions_of_bonding": 3, "is_polar": false, "nearest_neighbours_Å": {"Fe–Br": 2.33, "Au–Br": 2.43, "Tl–Br": 3.25}, "neighbours": {"Tl": "8 Br (6 at 3.25 to 3.36 and 2 at 3.83 Å)", "Fe": "4 Br (3 at 2.33 and 1 at 2.46 Å) [FeBr₄ tetrahedron, angles 105 to 114°]", "Au": "2 Br at 2.43 Å (180° apart) [2 more Br at 3.56 Å]", "Br1, Br3 and Br4": "1 Fe at 2.33 Å and 1 Tl at 3.25 to 3.36 Å (Fe–Br–Tl 100 to 129°)", "Br2": "1 Au at 2.43 Å, 1 Fe at 2.46 Å (Au–Br–Fe 101°) and 1 Tl at 3.83 Å"}, "shortest_distances_of_other_pairs_Å": {"Fe–Au": 3.78}, "lowest_mixture_of_other_formulas": [{"formula": "FeBr2", "space_group": "P-3m1", "share_of_atoms": 0.5, "formation_energy_eV_per_atom": -0.838, "structure_is_from": "the Materials Project"}, {"formula": "TlAuBr4", "space_group": "C2/c", "share_of_atoms": 0.5, "formation_energy_eV_per_atom": -0.481, "structure_is_by_analogy": true}], "energy_above_that_mixture_meV_per_atom": 93}, "structure": {"cell": {"a": 7.171, "b": 7.278, "c": 7.931, "alpha": 78.81, "beta": 88.64, "gamma": 72.17}, "sites": [["Tl", "1a", 0, 0, 0], ["Fe", "2i", 0.3631, 0.3739, 0.7885], ["Au", "1f", 0.5, 0, 0.5], ["Br", "2i", 0.1891, 0.7086, 0.7317], ["Br", "2i", 0.2123, 0.2286, 0.5948], ["Br", "2i", 0.3106, 0.6707, 0.2807], ["Br", "2i", 0.3234, 0.2295, 0.071]], "relaxed_in": "r²SCAN+U+rVV10 (U = 2.5 eV on Fe)", "before_relaxation": {"source": "a calculated one from the Alexandria database", "space_group": "C2/m", "cell": {"a": 14.089, "b": 7.44, "c": 8.391, "beta": 109.01}, "sites": [["Tl", "2a", 0, 0, 0], ["Fe", "4i", 0.1859, 0, 0.66], ["Au", "2d", 0, 0.5, 0.5], ["Br", "4i", 0.1744, 0, 0.3765], ["Br", "4i", 0.3544, 0, 0.8266], ["Br", "8j", 0.1009, 0.2528, 0.7315]]}}, "notes_on_the_results": {"notes": ["The crystal's relaxation began in space group C2/m with 12 atoms in the primitive cell, and didn't keep that symmetry.", "Through its 8 Br, Tl shares edges with 2 Fe, and corners with 4 Fe. Through its 4 Br, Fe shares an edge with 1 Tl, and corners with 2 Tl. That count leaves out Au.", "The formation energy is relative to hcp Tl, Fe's fitted energy, fcc Au and solid Br₂.", "Occupations of the d shells' natural orbitals, out of 1 for each spin, with U = 2.5 eV on Fe: Fe, majority 1.00 × 5 and minority 0.28, 0.27, 0.26, 0.13, 0.12.", "The band gap is indirect, from the zone-boundary point k = (0, 0, 0.5) to a point near k = (0.18, −0.16, 0.4). At their nearest, the two edges' k-points lie 0.25 Å⁻¹ apart. The least direct gap lies at the zone-boundary point k = (0, 0, 0.5). Here k is in the reciprocal axes of the conventional cell."]}, "run_times": {"relaxation_and_ground_state": ["The learned potential PET-OMat, first guess at the structure, which DFT may not use (12 atoms): 10 s on 4 vCPUs (Intel Xeon).", "Our DFT code, r²SCAN+U+rVV10 single point, 6 runs (12 atoms): from 26 s (36 k-points, light settings) to 42 s (36 k-points, spin-polarised, light settings) on 4 vCPUs (Intel Xeon), summing to 3.3 min.", "Our DFT code, r²SCAN+U+rVV10 single point, 32 runs (spin-polarised): from 4 s (12 atoms, 50 k-points, light settings) to 43 s (24 atoms, 24 k-points, light settings) on 16 vCPUs, summing to 9.7 min.", "Our DFT code, r²SCAN+U+rVV10 search for the lowest filling of the orbitals (12 atoms, 9 k-points, spin-polarised, light settings): 1.7 min on 4 vCPUs (Intel Xeon).", "Our DFT code, r²SCAN+U+rVV10 relaxation, 7 runs (spin-polarised): from 21 s (12 atoms, 100 k-points, 2 steps) to 4.3 min (24 atoms, 60 k-points, 5 steps) on 16 vCPUs, summing to 9.2 min.", "Our DFT code, r²SCAN+U+rVV10 single point with band energies, 3 runs (12 atoms, spin-polarised): from 7 s (18 k-points, bands at 13 k-points) to 1.7 min (120 k-points, bands at 105 k-points) on 16 vCPUs, summing to 2.1 min.", "Our DFT code, r²SCAN+U+rVV10+SOC single point with band energies (12 atoms, 18 k-points, bands at 13 k-points): 54 s on 16 vCPUs (Intel Xeon).", "Together these used 6.2 vCPU-hours."]}}